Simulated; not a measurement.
{"formula": "LaAu3Ge2", "space_group": "C2/m", "property": "Bader charges", "method": {"name": "r²SCAN, with Bader's analysis of the density", "program": "our DFT code", "known_error": "In our tests on over 100 crystals, our DFT code's and VASP's mean charges of an element differed by 0.01 e in the median, and by about 0.3 e at most, in perchlorates, where our DFT code's match a calculation with all the electrons."}, "notes": ["Sites are numbered by element in the order of the structure's list, and are given only where an element's atoms differ by 0.05 e or more.", "A Bader charge is not an oxidation state: in a salt it's usually smaller, and in an alloy it also counts how the atoms share the space.", "Our own script averages the atoms' charges, and gives any maximum of the density on a bond between two like atoms of a non-metal or metalloid to those atoms.", "Electrons between the atoms, as in an electride, count as an atom's unless the density has a maximum there.", "The values leave out spin–orbit coupling."], "values": {"mean_charges_e": {"La": 1.68, "Au": -0.64, "Ge": 0.12}, "charges_of_unlike_sites_e": {"Au1": -0.46, "Au2": -0.53, "Au3": -0.68, "Au4": -0.83, "Au5": -0.61, "Ge1": 0.05, "Ge2": 0.13, "Ge3": 0.17}, "mean_basin_volumes_Å3": {"La": 22.2, "Au": 22.4, "Ge": 17.7}}, "structure": {"cell": {"a": 16.993, "b": 4.494, "c": 10.131, "beta": 104.65}, "sites": [["La", "2a", 0, 0, 0], ["La", "4i", 0.1717, 0, 0.7067], ["Au", "2d", 0, 0.5, 0.5], ["Au", "4i", 0.015, 0, 0.3423], ["Au", "4i", 0.1919, 0, 0.363], ["Au", "4i", 0.3384, 0, 0.0576], ["Au", "4i", 0.3788, 0, 0.8092], ["Ge", "4i", 0.1965, 0, 0.1], ["Ge", "4i", 0.3415, 0, 0.5321], ["Ge", "4i", 0.4758, 0, 0.2259]], "relaxed_in": "r²SCAN", "starting_structure": "a calculated one from the Alexandria database"}, "ground_state": {"method": "r²SCAN", "program": "our DFT code", "energy_above_hull_meV_per_atom": 15, "magnetic_order": "none"}, "run_times": {"this_property": ["Our DFT code, r²SCAN single point with Bader charges (18 atoms, 270 k-points): 23 s on 16 vCPUs (AMD EPYC)."]}}